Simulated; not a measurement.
{"formula": "La6Ga2Al", "space_group": "Immm", "property": "plasma frequency and Fermi velocity", "method": {"name": "r²SCAN", "program": "The DFT code and BoltzTraP2 26.3.1", "known_error": "In our tests on 28 metals, its plasma frequencies missed the measured ones by 13% in the median and were mostly too high, most of all in the magnets Fe and FeSn, at 1.7 and 2.6 times the measured."}, "notes": ["BoltzTraP2 interpolated the bands from 1166 irreducible k-points. The sums over the Fermi surface are at 300 K, without spin–orbit coupling. The plasma frequency is Drude's, unscreened. All electrons are taken to have one mean free path λ, which isn't calculated. Correlations that make electrons heavier are left out.", "These are the figures of the magnetic order that is given, and can change much with that order."], "caution": "The crystal's structure or ground state is in some doubt; see the notes after the results.", "structure": {"cell": {"a": 10.138, "b": 10.382, "c": 10.929}, "sites": [["La", "8l", 0, 0.306, 0.2496], ["La", "8m", 0.2031, 0, 0.1694], ["La", "8n", 0.272, 0.3272, 0], ["Ga", "4g", 0, 0.1569, 0], ["Ga", "4i", 0, 0, 0.3814], ["Al", "2b", 0, 0.5, 0.5], ["Al", "2d", 0.5, 0, 0.5]], "relaxed_in": "r²SCAN", "starting_structure": "a calculated one from the Alexandria database"}, "values": {"plasma_frequency_eV": 1.44, "rms_fermi_velocity_1e5_m_per_s": 1.76, "resistivity_times_mean_free_path_1e-16_ohm_m2": 45.6, "lowest_plasma_frequency_eV": 1.34, "highest_plasma_frequency_eV": 1.58, "resistivity_times_mean_free_path_along_best_axis_1e-16_ohm_m2": 39.5, "resistivity_times_mean_free_path_along_worst_axis_1e-16_ohm_m2": 50.6, "spin_polarisation_of_current_percent": 8}, "ground_state": {"method": "r²SCAN", "program": "dft", "energy_above_hull_meV_per_atom": 49, "magnetic_order": "ferromagnetic", "kind_of_order_is_decided_in_this_method": false}, "notes_on_the_results": {"notes": ["The plasma frequency is 1.58 eV along a, 1.39 along c and 1.34 along b, with a root mean square of 1.44.", "The resistivity times λ is 39.5 × 10⁻¹⁶ Ω m² along a, 48.2 along c and 50.6 along b, with a harmonic mean of 45.6.", "The mean plasma frequency is 1.06 eV for the majority spin and 0.98 eV for the minority spin, which add in squares. In these sums the two spins have 0.42 and 0.40 states per eV and atom, with root-mean-square velocities of 1.82 and 1.70 × 10⁵ m/s. With one relaxation time, the current's spin polarisation is 8%, in favour of the majority spin.", "The remaining notes are on the crystal's structure and ground state.", "The magnetic order is undecided, since the lowest states are too close to rank with confidence. DFT often gives a metal weak moments that the real one lacks, so this one's may not be real."]}, "run_times": {"this_property": ["r²SCAN single point with band energies, 10 runs (18 atoms, 192 k-points, spin-polarised): from 85 s (bands at 74 k-points) to 4.6 min (bands at 439 k-points) on 16 vCPUs (AMD EPYC), summing to 34 min.", "BoltzTraP2, band interpolation and Boltzmann transport, 5 runs (18 atoms): from 3 s (25 bands, 27 irreducible k-points) to 15 s (28 bands, 1,166 irreducible k-points) on 4 vCPUs, summing to 33 s.", "Together these used 9.2 vCPU-hours."]}}